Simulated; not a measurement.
{"formula": "RbBS3", "space_group": "P2_1/c", "property": "point defect", "of": {"defect": "Br on S's site", "site": ["S", "4e", 0.0557, 0.6962, 0.8731]}, "method": {"name": "HSE06 supercell at one k-point, with the atoms held where r²SCAN left them after a search in PBEsol, and corrected for its size", "program": "VASP 6.6.1, with our DFT code for the band gap and the permittivities, and pydefect 0.10.1 for the correction"}, "notes": ["Only the nearest neighbours are listed, so longer bonds may be left out.", "The remaining notes are on the crystal's structure and ground state.", "The gap in r²SCAN is typically 20 to 30% too narrow, by our tests."], "caution": "Some of these results are doubtful; see the notes after them.", "values": {"host_band_gap_eV": 3.47, "stable_charges": null, "transition_levels": [{"charges": "+1/-1", "above_valence_band_eV": 1.55, "below_conduction_band_eV": 1.92}, {"charges": "-1/-3", "above_valence_band_eV": null, "below_conduction_band_eV": null}]}, "structure": {"cell": {"a": 7.128, "b": 11.925, "c": 5.83, "beta": 105.04}, "sites": [["Rb", "4e", 0.2412, 0.0802, 0.2976], ["B", "4e", 0.2084, 0.7317, 0.1839], ["S", "4e", 0.0557, 0.6962, 0.8731], ["S", "4e", 0.31, 0.5972, 0.348], ["S", "4e", 0.4337, 0.6772, 0.6689]], "relaxed_in": "r²SCAN", "starting_structure": "a measured one from the Crystallography Open Database"}, "ground_state": {"method": "r²SCAN", "program": "our DFT code", "energy_above_hull_meV_per_atom": 0, "magnetic_order": "none"}, "notes_on_the_results": {"notes": ["Charges from +1 to −3 were calculated, in a supercell of 60 atoms whose images lie 10.3 Å apart. There, at one mean-value k-point, away from Γ, VASP relaxed 21 defect structures with PBEsol, and then, with r²SCAN, the best at each charge that the defect held. A relaxation stops, often at its first step in the second functional, once it is predicted to gain under 4 meV more in the first or 8 meV in the second, and that gain is counted. One that runs out of steps may have up to 50 meV left. The size correction (after Kumagai and Oba) uses a static permittivity of 5.9 to 9.0 by axis. Of three sites it is on the one that is lowest at a charge of +1, by 0.44 and 0.55 eV in PBEsol. Its other charges were started only there, and on another site its levels may differ.", "VASP then ran HSE06 on five of the defect's structures and on the perfect cell, with the atoms held. Those are the states that were stable in r²SCAN or might become so, and the hybrid hasn't tested any other charge. The valence-band top is the perfect cell's highest level, moved by r²SCAN's step from its k-point to the true top, and the gap of 3.5 eV is HSE06's by our DFT code.", "The study in r²SCAN has these doubts. At a charge of −3, but for the move of the conduction-band bottom to HSE06's, electrons are bound hardly more deeply than in the perfect crystal, if at all, and may lie on the host. So that charge isn't counted. Whether a charge more negative than −1 is stable isn't known, since that turns on an energy that this method can't give. The hybrid ran only on its structures, so a level beside a charge of −3 isn't settled here either.", "As the Fermi level rises through the gap, the defect's charge seems to go from +1 to −1, then −3. (+1/−1) lies 1.55 eV above the valence-band top and 1.92 eV below the conduction-band bottom. It takes more than one electron at once (negative U), and there the charge 0 lies 0.15 eV higher. (−1/−3) isn't settled, and came out 2.45 eV above the valence-band top and 1.02 eV below the conduction-band bottom. It takes more than one electron at once (negative U), and there the charge −2 lies 0.23 eV higher.", "Counting from the valence-band top, the study from r²SCAN's energies, in the same gap, has (+1/−1) at 1.44 eV; (−1/−3) at 2.41 eV. Not all of that study's levels are settled.", "At a charge of +1, it has 1 B at 2.08 Å, where S had 2 B at 1.90 to 1.94 Å (of which 1 B is now 3.06 Å away), and lies 0.5 Å off the site. At a charge of −1, it has 4 Rb at 3.25 to 3.43 Å, 2 B at 3.32 to 3.39 Å and 6 S at 3.50 to 3.87 Å, where S had 2 B at 1.90 to 1.94 Å, 4 S at 3.12 to 3.22 Å and 1 Rb at 3.39 Å, and lies 0.8 Å off the site, and 2 B atoms have moved 0.8 to 1.0 Å away from the defect's site. At a charge of −3, it has 4 Rb at 3.23 to 3.35 Å, 1 B at 3.36 Å and 5 S at 3.40 to 3.66 Å, where S had 2 B at 1.90 to 1.94 Å, 3 S at 3.12 to 3.22 Å and 1 Rb at 3.39 Å (of which 1 B is now 3.99 Å away), and lies 1.2 Å off the site, and 2 S atoms have moved 1.0 to 1.2 Å off their sites.", "At a charge of −3 at least one starting structure didn't settle, or rearranged the whole cell, and is left out.", "HSE06 often makes so wide a gap too narrow, by a few tenths of an eV or, in the widest, by over 2 eV, so levels may lie further from one edge or both than is given, and one just inside the true gap may be missed."], "on_the_method": {"known_error": "Twenty donors' levels were 0.13 eV from measured ones on average, but the eight deeper than 0.1 eV were 0.3 off and the worst 1.2."}}, "run_times": {"this_property": ["Our DFT code, r²SCAN single point (20 atoms, 24 k-points): 10 s on 4 vCPUs (Intel Xeon).", "Our DFT code, HSE06 single point with band energies (20 atoms, 24 k-points, bands at 4 k-points): 93 s on 32 vCPUs (AMD EPYC).", "Our DFT code, r²SCAN single point with band energies (20 atoms, 40 k-points, bands at 4 k-points): 23 s on 4 vCPUs (AMD EPYC).", "Our DFT code, r²SCAN DFPT Γ-point phonons, permittivity and Born charges with their ground state (20 atoms, 40 k-points, further k-points of its own for the field's response): 43 s on 16 vCPUs (AMD EPYC).", "pydefect, finite-size charge corrections, 26 runs: 2 to 4 s each on 4 vCPUs, summing to 65 s.", "Its runs, timed or not, include those on the perfect crystal, and the semilocal search for the defect's structures."]}}